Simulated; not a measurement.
{"formula": "TaMo5", "space_group": "Cmmm", "property": "orbital make-up of the electronic states", "method": {"name": "r²SCAN, with Löwdin's projections of the states", "program": "our DFT code", "known_error": "In our tests on 61 crystals, our DFT code and VASP agreed within 0.05 eV on a centre and 1 point on a share nine times in ten, but another choice of orbitals often changes a share by 10 to 60% of itself, and typically moves a centre by 0.1 eV, or by 0.3 for an early metal's d and 0.7 for a metal's p."}, "notes": ["Our DFT code projects the states on free atoms' orbitals, made orthogonal by Löwdin's method, and our own script averages over energy, so counts and shares are approximate.", "A shell's centre is the mean energy of the middle 80% of its filled states, over all its element's atoms, and its marks are the means around their 10% and 90% points. Its count includes its share of the bonds, so a formally empty shell has one too.", "Energies are from the Fermi level, and states are counted down to −17 eV. A shell may have gaps between its marks, so its centre is a mean and needn't be a level. Weight in a distant band can pull a mark far out, and the centre too.", "Densities of states are of both spins, and are converged to about 5%, except beside narrow peaks and in dips. Those at the Fermi level are averaged over about 0.1 eV, so beside a steep edge they take in its tail.", "The rest of the states lies in shells that aren't named, such as most elements' outer s, or in no orbital, as between the atoms. Most metals' empty p shells aren't projected on, so their neighbours' counts and shares take in part of that weight.", "These states are calculated without spin–orbit coupling, which would split Ta 5d."], "structure": {"cell": {"a": 4.491, "b": 13.456, "c": 3.172}, "sites": [["Ta", "2a", 0, 0, 0], ["Mo", "2c", 0.5, 0, 0.5], ["Mo", "4i", 0, 0.333, 0], ["Mo", "4j", 0, 0.1694, 0.5]], "relaxed_in": "r²SCAN", "starting_structure": "a calculated one from the Alexandria database"}, "values": {"filled_shells": {"Ta 5d": {"electrons_per_atom": 3.9, "centre_eV": -2.54, "lower_mark_eV": -4.5, "upper_mark_eV": -0.9}, "Mo 4d": {"electrons_per_atom": 5.2, "centre_eV": -2.71, "lower_mark_eV": -4.5, "upper_mark_eV": -1.0}}, "states_at_the_fermi_level_per_eV_per_atom": 0.46, "mean_states_per_eV_per_atom_in_ranges_from_the_fermi_level": {"−1.5 to 0 eV": 0.84, "−0.3 to 0 eV": 0.47, "0 to 0.3 eV": 0.51, "0 to 1.5 eV": 0.76}, "shares_at_the_fermi_level_percent": {"Mo 4d": 75, "Ta 5d": 9, "the rest": 16}, "states_at_the_fermi_level_per_eV_per_atom_of_its_element": {"Ta 5d": 0.25, "Mo 4d": 0.42}}, "ground_state": {"method": "r²SCAN", "program": "our DFT code", "energy_above_hull_meV_per_atom": 6, "magnetic_order": "none"}, "notes_on_the_results": {"notes": ["Within 1.5 eV of the Fermi level the density of states, per eV and atom and averaged over about 0.1 eV, is highest (1.60) at the lower end of that range. Within 1.5 eV of the Fermi level it is lowest (0.46) at the Fermi level."]}, "run_times": {"this_property": ["Our DFT code, r²SCAN single point with density of states (6 atoms, 704 k-points, 5,376-point k-mesh for the density of states): 47 s on 16 vCPUs (Intel Xeon)."]}}